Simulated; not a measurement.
{"property": "how strain changes a hop's barrier", "host": "bcc W", "formula": "W", "defect": "Pt on a site of W paired with a vacancy of W", "symbol": "Pt_W–v_W", "method": "Plane-wave PAW DFT, in a supercell of 128 sites with 4×4×4 k-points, Methfessel–Paxton smearing of 0.2 eV and the defect's own symmetry, at 0 K and without vibrations, dispersion or spin–orbit coupling. The starts are the lowest form and the highest saddle of the lowest path for long-range travel that a search with elastic bands had found in r²SCAN, without strain and with an older build. That path keeps the vacancy within 4.5 Å of the guest. PBEsol relaxed the atoms to 0.005 eV/Å without strain, and to 0.01 at each strain of the series. The saddle, to twice those forces, came from a minimum-mode search on 2×2×2 k-points that tested its curvature and order once but not its ends, and was mostly followed by relaxations across that mode and our own Newton steps along it. r²SCAN and RPBE each moved the atoms again, without strain. Each method has its own lattice and elastic constants, and its cutoff's middle is 390 eV in PBEsol, 570 eV in r²SCAN and 390 eV in RPBE. Each relaxed cell was searched for lower electronic states of that symmetry. A strained one starts from the unstrained structure and magnetic order, so another form may come lower under strain. Dipoles come from the stress less the perfect supercell's, averaged over the defect's own symmetry.", "known_error": "This kind missed its check against measurements. The main methods missed five measured migration volumes, all small and four of them in metals, by 93% of their mean size on average, and one in its sign. PBEsol came within 15% on average of ten activation volumes of diffusion in Cu, Ag, Au and Al, but those are mostly the vacancy's formation. Five interstitials' anisotropies at rest in bcc metals came within 4% on average, though four were measured only as one range. No compound or saddle's anisotropy was checked. The k-mesh suits the barrier and the migration volume, in which its error mostly cancels, but is coarse for each state's own relaxation volume and dipole. ", "definitions": "Strain and stress are positive in tension. The conventional cell's a lies along x and its b in the plane of x and y, and tensors are listed as xx, yy, zz, yz, xz and xy. The elastic dipole is minus the formation energy's slope in the strain, with the atoms' chemical potentials fixed. The relaxation volume is that energy's slope in the pressure, where 1 Å³ is 6.24 meV/GPa. It's the crystal's change of volume at a fixed number of sites. An atom's listed neighbours are only its nearest, and may leave out bonds that are over about a tenth longer. So these volumes and the series leave out the new site that a vacancy's atom may take elsewhere, which its formation volume and enthalpy would include. The barrier is the saddle's energy over the lowest form's, which needn't lie beside it, and leaves out the defect's formation. The migration dipole is the saddle's less the mean over the lowest form's orientations, and a positive migration volume means that pressure raises the barrier. Under biaxial strain the crystal is a film on the named plane with a free face, and under uniaxial stress a bar along the named direction with free sides, both by linear elasticity. Slopes are for the printed orientation under each equivalent plane or direction. The series takes at each sign the one that lowers the energy most, as if the defect could turn, and does so for the form and the saddle separately, so it gives the easiest copy of this hop, which needn't be enough for long-range travel. The barrier's slopes hold only while a strain splits the lowest form's orientations by less than kT.", "notes": [], "host_crystal": {"space_group": "Im-3m", "a_b_c_Å": {"PBEsol": [3.154, 3.154, 3.154], "r²SCAN": [3.169, 3.169, 3.169], "RPBE": [3.197, 3.197, 3.197]}, "volume_per_atom_Å3": {"PBEsol": 15.69, "r²SCAN": 15.91, "RPBE": 16.34}, "bulk_modulus_GPa": {"PBEsol": 322, "r²SCAN": 319, "RPBE": 293}, "elastic_constants_in_PBEsol_GPa": {"C11": 549, "C12": 209, "C44": 149}}, "lowest_form": {"structure_in_PBEsol": {"point_group_within_0.04_Å": "3m", "in_words": "One Pt has 10 W at 2.69 to 2.96 Å, and lies 0.25 Å from a site of W, which in the perfect crystal has 8 neighbours at a mean 2.73 Å. A site of W, which in the perfect crystal has 8 neighbours at a mean 2.73 Å, is empty, with 1 Pt at 2.49 Å and 7 W at 2.67 to 2.71 Å from its middle.", "nearest_atoms_Å": ["Pt -0.72 -0.72 0.72", "W 2.23 -0.83 0.83", "W -0.83 2.23 0.83", "W -0.83 -0.83 -2.23", "W -2.46 0.73 -0.73", "W 0.73 0.73 2.46", "W 0.73 -2.46 -0.73", "W 2.27 2.27 -2.27", "W 2.28 -0.86 -2.28", "W 2.28 2.28 0.86", "W -0.86 2.28 -2.28", "W -2.43 -2.43 -0.72", "W 0.72 -2.43 2.43", "W -2.43 0.72 2.43", "W -2.42 -2.42 2.42"]}, "Bader_charges_and_volumes_in_PBEsol": "Pt -1.09 e and 19.6 Å³", "elastic_dipole_eV": {"PBEsol": [-13.4, -13.4, -13.4, 1.2, 1.2, -1.2], "r²SCAN": [-13.4, -13.4, -13.4, 1.1, 1.1, -1.1], "RPBE": [-11.7, -11.7, -11.7, 1.0, 1.0, -1.0]}, "relaxation_volume_Å3": {"PBEsol": -6.7, "r²SCAN": -6.7, "RPBE": -6.4}}, "saddle": {"structure_in_PBEsol": {"point_group_within_0.04_Å": "m", "in_words": "One Pt has 3 W at 2.67 to 2.68 Å and 7 W at 2.85 to 2.96 Å, and lies 0.37 Å from a site of W, which in the perfect crystal has 8 neighbours at a mean 2.73 Å. A site of W, which in the perfect crystal has 8 neighbours at a mean 2.73 Å, is empty, with 1 W at 1.76 Å and 7 W at 2.67 to 2.77 Å from its middle. The host's other largest moves are W by 0.98 Å.", "nearest_atoms_Å": ["Pt -1.47 -1.47 -0.11", "W 0.46 0.46 -0.92", "W -3.30 -0.08 -1.47", "W 3.00 -0.09 1.64", "W -0.08 -3.30 -1.47", "W -0.09 3.00 1.64", "W -0.11 -0.11 1.75", "W 3.01 3.01 -1.45", "W 3.03 3.03 1.67", "W 3.05 -0.12 -1.49", "W -0.12 3.05 -1.49", "W -3.25 -3.25 -1.45", "W -1.64 -1.64 -2.97", "W -0.12 -3.28 1.70", "W -3.28 -0.12 1.70", "W 1.46 -1.74 0.13", "W -1.74 1.46 0.13"]}, "Bader_charges_and_volumes_in_PBEsol": "Pt -1.11 e and 18.6 Å³", "elastic_dipole_eV": {"PBEsol": [-10.9, -10.9, -12.4, -2.6, -2.6, -3.5], "r²SCAN": [-10.7, -10.7, -12.0, -2.5, -2.5, -3.7], "RPBE": [-8.9, -8.9, -10.4, -2.5, -2.5, -3.2]}, "relaxation_volume_Å3": {"PBEsol": -5.7, "r²SCAN": -5.6, "RPBE": -5.2}}, "hop": {"largest_moves_between_its_ends": "W by (-1.5, -1.5, -1.6) Å", "barrier_eV": {"PBEsol": 1.74, "r²SCAN": 1.93, "RPBE": 1.69}, "migration_dipole_eV": {"PBEsol": [2.5, 2.5, 1.0, -2.6, -2.6, -3.5], "r²SCAN": [2.7, 2.7, 1.3, -2.5, -2.5, -3.7], "RPBE": [2.8, 2.8, 1.3, -2.5, -2.5, -3.2]}, "migration_volume_Å3": {"PBEsol": 1.0, "r²SCAN": 1.1, "RPBE": 1.3}, "slopes_of_the_barrier": {"meV_per_%_of_biaxial_strain": {"(1 1 0)": {"PBEsol": -78, "r²SCAN": -85, "RPBE": -77}, "(1 -1 0)": {"PBEsol": 49, "r²SCAN": 48, "RPBE": 40}, "(1 0 -1), (0 1 -1)": {"PBEsol": 20, "r²SCAN": 14, "RPBE": 14}, "(1 0 1), (0 1 1)": {"PBEsol": -76, "r²SCAN": -75, "RPBE": -77}}, "meV_per_%_of_strain_under_uniaxial_stress": {"[1 0 0], [0 1 0]": {"PBEsol": -15, "r²SCAN": -16, "RPBE": -17}, "[0 0 1]": {"PBEsol": 4, "r²SCAN": 1, "RPBE": 2}}}, "classical_rates_with_an_assumed_prefactor_of_1e13_per_s": {"at_400_°C": {"log10_of_hops_per_s": {"PBEsol": 0.0, "r²SCAN": -1.5, "RPBE": 0.3}, "factor_at_1_GPa_of_pressure": {"PBEsol": 0.9, "r²SCAN": 0.89, "RPBE": 0.87}, "range_of_the_methods_in_decades": 1.8}}}, "agreement_of_the_methods": "Each of the defect's volumes and slopes has 3 methods. Of the 8 that aren't close to zero, they agree on every sign, and their range is a median 9% of the largest size.", "series_in_PBEsol": {"hydrostatic_pressure": {"volume_change_%": [-1.5, 0.0, 1.5], "pressure_GPa": [5.0, 0.0, -4.67], "lowest_form": {"mean_distance_from_Pt_to_its_10_nearest_W_Å": [2.82, 2.836, 2.852], "mean_distance_from_an_empty_site_of_W_to_its_neighbours_Å": [2.645, 2.663, 2.681]}, "saddle": {"mean_distance_from_Pt_to_its_10_nearest_W_Å": [2.815, 2.828, 2.841], "mean_distance_from_an_empty_site_of_W_to_its_neighbours_Å": [2.577, 2.593, 2.61]}, "barrier_eV": [1.769, 1.74, 1.709]}, "biaxial_strain_on_(1 1 0)_unless_another_is_named": {"strain_%": [-2.0, -1.0, 0.0, 1.0, 2.0], "stress_GPa": [-12.59, -5.97, 0.0, 5.35, 10.14], "volume_change_per_unit_strain": 1.17, "lowest_form": {"plane": ["(1 -1 0)", "(1 -1 0)", null, "(1 1 0)", "(1 1 0)"], "mean_distance_from_Pt_to_its_10_nearest_W_Å": [2.814, 2.825, 2.836, 2.85, 2.863], "mean_distance_from_an_empty_site_of_W_to_its_neighbours_Å": [2.632, 2.648, 2.663, 2.675, 2.686]}, "saddle": {"plane": ["(1 -1 0)", "(1 -1 0)", null, "(1 1 0)", "(1 1 0)"], "mean_distance_from_Pt_to_its_10_nearest_W_Å": [2.814, 2.821, 2.828, 2.842, 2.856], "mean_distance_from_an_empty_site_of_W_to_its_neighbours_Å": [2.57, 2.581, 2.593, 2.607, 2.621]}, "barrier_eV": [1.646, 1.701, 1.74, 1.677, 1.614]}, "uniaxial_stress_along_[1 0 0]_unless_another_is_named": {"strain_%": [-1.0, 0.0, 1.0], "stress_GPa": [-4.45, 0.0, 4.21], "volume_change_per_unit_strain": 0.45, "lowest_form": {"mean_distance_from_Pt_to_its_10_nearest_W_Å": [2.831, 2.836, 2.841], "mean_distance_from_an_empty_site_of_W_to_its_neighbours_Å": [2.657, 2.663, 2.668]}, "saddle": {"direction": ["[0 0 1]", null, "[1 0 0]"], "mean_distance_from_Pt_to_its_10_nearest_W_Å": [2.823, 2.828, 2.831], "mean_distance_from_an_empty_site_of_W_to_its_neighbours_Å": [2.588, 2.593, 2.598]}, "barrier_eV": [1.729, 1.74, 1.717]}}, "run_times": ["PBEsol relaxation and search for lower states of the perfect supercell, in the DFT code (128 atoms): 61 s on 32 vCPUs (AMD EPYC).", "PBEsol relaxation and search for lower states, in the DFT code (127 atoms): 526 s on 32 vCPUs (AMD EPYC).", "PBEsol relaxations and searches for lower states under strain of the perfect supercell, in the DFT code, 5 runs (128 atoms): 158 to 628 s each on 32 vCPUs (AMD EPYC).", "PBEsol relaxations and searches for lower states under strain, in the DFT code, 3 runs (127 atoms): 1,393 to 2,884 s each on 32 vCPUs (Intel Xeon).", "PBEsol saddle search, in the DFT code (127 atoms): 541 s on 32 vCPUs (AMD EPYC).", "PBEsol saddle search and search for lower states, in the DFT code (127 atoms): 619 s on 32 vCPUs (AMD EPYC).", "PBEsol saddle searches and searches for lower states under strain, in the DFT code, 3 runs (127 atoms): 3,429 to 5,303 s each on 32 vCPUs (Intel Xeon).", "PBEsol saddle searches and searches for lower states under strain, in the DFT code, in which at least one calculation stopped for want of memory (127 atoms): 9,563 s on 32 vCPUs (Intel Xeon).", "r²SCAN relaxation and search for lower states of the perfect supercell, in the DFT code (128 atoms): 129 s on 32 vCPUs (AMD EPYC).", "r²SCAN relaxation and search for lower states, in the DFT code (127 atoms): 1,695 s on 32 vCPUs (AMD EPYC 9755).", "r²SCAN saddle search and search for lower states, in the DFT code (127 atoms): 2,322 s on 32 vCPUs (AMD EPYC).", "RPBE relaxation and search for lower states of the perfect supercell, in the DFT code (128 atoms): 65 s on 32 vCPUs (AMD EPYC).", "RPBE relaxation and search for lower states, in the DFT code (127 atoms): 433 s on 32 vCPUs (Intel Xeon).", "RPBE saddle search and search for lower states, in the DFT code (127 atoms): 872 s on 32 vCPUs (AMD EPYC)."]}